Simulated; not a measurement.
{"formula": "KTbS2", "space_group": "R-3m", "property": "doping limits", "method": {"name": "r²SCAN+rVV10 supercells of the charged native defects, at one k-point, corrected for their size, and set against HSE06's band edges", "program": "VASP 6.6.1, with our DFT code for the band edges and the permittivity, and pydefect 0.10.1 for the correction", "known_error": "Where two crystals' limits differed by 0.75 eV or more, the one with the lower value had reached the higher measured carrier density in 26 of 26 p-type pairs, mostly against three oxides, and 36 of 47 n-type ones, and in wide gaps the limits can be too hopeful by 0.7 eV or more."}, "notes": ["The limits are from vacancies of K, Tb and S; interstitial K, Tb and S; the antisites S on K, S on Tb, K on S, Tb on S, Tb on K and K on Tb. Net charges are in brackets, with any spin. With its electrons paired, each is taken at its usual charges, or, if it has none, at growing charges of both signs, up to one that is too great for it, and beyond 4 only as far as its ions' full charges lead. Unpaired electrons are tried where one of those states has a level for them. A listed state needn't be the defect's stable one anywhere in the gap, and at a high charge may include carriers that the host traps beside it. The supercell has 48 atoms, and its images lie 11.1 Å apart. There, at one mean-value k-point, away from Γ, VASP relaxed 70 defect structures with PBEsol, and then, with r²SCAN+rVV10, each defect's best at each charge that it held. A relaxation stops, often at its first step in the second functional, once it is predicted to gain under 4 meV more in the first or 8 meV in the second, and that gain is counted. One that runs out of steps may have up to 50 meV left. The size correction (after Kumagai and Oba) uses a static permittivity of 7.0 to 13.4 by axis.", "A limit is the Fermi level at which the first of these native defects costs nothing, and says nothing of whether a dopant dissolves or is shallow.", "The remaining notes are on the crystal's structure and ground state.", "Tb is calculated as trivalent, with its 4f electrons held in the core, so their moment and levels are left out. Its PAW file is pslibrary's, regenerated with an added f projector that was set by agreement with VASP.", "The gap in r²SCAN+rVV10 is usually too narrow, but the 4f levels that are left out, above all Pr's and Tb's, can really lie inside a wide gap, and make the real one narrower still."], "values": {"host_band_gap_eV": 3.2, "p_type_limit_above_valence_band_eV": 0.26, "n_type_limit_below_conduction_band_eV": -0.66, "growth_for_these_limits": "the best for each doping"}, "structure": {"cell": {"a": 4.037, "c": 21.801}, "sites": [["K", "3a", 0, 0, 0], ["Tb", "3b", 0, 0, 0.5], ["S", "6c", 0, 0, 0.2351]], "relaxed_in": "r²SCAN+rVV10", "starting_structure": "a measured one from the Crystallography Open Database"}, "ground_state": {"method": "r²SCAN+rVV10", "program": "our DFT code", "energy_above_hull_meV_per_atom": 0, "magnetic_order_without_4f_moments": "none"}, "notes_on_the_results": {"notes": ["Aligned by the mean electrostatic potential, HSE06's valence-band top lies 0.36 eV below r²SCAN+rVV10's, and its conduction-band bottom 0.22 eV above r²SCAN+rVV10's, whose gap is 2.62 eV with the supercell's settings. The 4f electrons of Tb are held in the core, so any band edge, level or trapping that they would bring is left out. The chemical potentials are bounded by the crystal's competing phases, calculated in our DFT code with r²SCAN+rVV10 at 0 K. Any lower form of its own formula is ignored.", "p-type limit: 0.26 eV, counted from the valence-band top into the gap. With the Fermi level there, Tb on K (2+) costs nothing. This is in the growth that favours p-type doping most, with chemical potentials, counted from the elements at 0 K, of −1.85 eV for K, −6.19 eV for Tb and −0.39 eV for S, in equilibrium with solid K₂S₂ from the Materials Project and solid K₂S₃ from the Materials Project.", "In that growth, with the Fermi level at the valence-band top, the formation energies, in the order in which the donors would pin it, are −0.51 eV for Tb on K (2+), 0.30 eV for the S vacancy (2+), 1.49 eV for K on S (3+), 1.82 eV for S on K (3+), 2.19 eV for interstitial Tb (3+), 1.53 eV for S on K (2+, spin 1/2), 1.18 eV for interstitial K (+), 6.21 eV for Tb on S (5+), 5.80 eV for Tb on S (4+, spin 1/2), 2.97 eV for K on S (2+, spin 1/2), 1.82 eV for S on Tb (+), 2.11 eV for the S vacancy (+, spin 1/2), 4.31 eV for interstitial Tb (2+, spin 1/2), 6.93 eV for Tb on S (3+), 2.34 eV for S on K (+), 9.02 eV for Tb on S (2+, spin 1/2), 5.45 eV for K on S (+) and 11.80 eV for Tb on S (+, spin 1). Where a defect costs more at a greater charge, by these energies it never takes that charge with the Fermi level in the gap. Tb on K (2+) has 6 S at 2.88 Å, where K had 6 S at 3.17 Å.", "n-type limit: −0.66 eV, counted from the conduction-band bottom into the gap, and so inside the band. Only with the Fermi level there would K on Tb (2−) cost nothing. This is in the growth that favours n-type doping most, with chemical potentials, counted from the elements at 0 K, of 0.00 eV for K, −0.58 eV for Tb and −4.12 eV for S, in equilibrium with elemental K and solid TbS from the Materials Project.", "In that growth, with the Fermi level at the conduction-band bottom, the formation energies, in the order in which the acceptors would pin it, are 1.31 eV for K on Tb (2−), 3.58 eV for the Tb vacancy (3−), 1.26 eV for the K vacancy (−), 10.11 eV for S on Tb (5−), 6.47 eV for S on K (3−), 6.66 eV for Tb on S (3−), 9.20 eV for S on Tb (4−, spin 1/2), 5.21 eV for interstitial S (2−), 8.15 eV for S on Tb (3−), 5.87 eV for the Tb vacancy (2−, spin 1/2), 6.07 eV for Tb on S (2−, spin 1/2), 6.20 eV for S on K (2−, spin 1/2), 4.14 eV for K on Tb (−, spin 1/2), 9.44 eV for S on Tb (2−, spin 1/2), 5.77 eV for Tb on S (−), 5.95 eV for interstitial S (−, spin 1/2), 6.15 eV for S on K (−) and 10.72 eV for S on Tb (−). Where a defect costs more at a greater charge, by these energies it never takes that charge with the Fermi level in the gap. K on Tb (2−) has 6 S at 3.01 Å, where Tb had 6 S at 2.77 Å.", "HSE06 often falls short in a gap this wide. DD-RSH-CAM, a hybrid whose exact exchange follows the crystal's screening in r²SCAN, puts the band edges 3.9 eV apart, by our DFT code and without spin–orbit coupling. With its edges in place of HSE06's, the same defects would give a p-type limit of 0.69 eV and an n-type limit of −0.34 eV. In our tests on four oxides and nitrides, published n-type limits lay within about 0.2 eV of DD-RSH-CAM's, and three p-type ones between the two hybrids'.", "S on Tb (3+) and S on Tb (2+) are left out, since each doesn't hold that charge here, and takes electrons from the valence band or from distant atoms. The S vacancy (2−), the S vacancy (−) and K on S (−) are left out, since each doesn't hold that charge here, and gives electrons to the conduction band or to distant atoms. Whether a defect holds a charge was tested only in PBEsol or r²SCAN, so a state that is left out might be held with the Fermi level between r²SCAN's band edge and HSE06's. Both limits lie beyond r²SCAN's own band edges, so such a state could pin the Fermi level sooner. A hole or an electron in a wide orbital that is made of a band's own states is taken to move with that band's edge from r²SCAN to HSE06. The formation energies above include that change, which is 0.22 eV for Tb on S (+, spin 1), 0.36 eV for the Tb vacancy (2−, spin 1/2) and 0.36 eV for K on Tb (−, spin 1/2)."]}, "run_times": {"this_property": ["Our DFT code, r²SCAN single point, 2 runs (4 atoms): 6 s (108 k-points) and 8 s (400 k-points) on 4 vCPUs (AMD EPYC).", "Our DFT code, r²SCAN single point with band energies, 3 runs (4 atoms): from 5 s (108 k-points, bands at 8 k-points) to 7 s (196 k-points, bands at 4 k-points) on 4 vCPUs (AMD EPYC), summing to 19 s.", "Our DFT code, HSE06 single point (4 atoms, 108 k-points): 12 s on 16 vCPUs (AMD EPYC).", "Our DFT code, r²SCAN DFPT Γ-point phonons, permittivity and Born charges with their ground state (4 atoms, 108 k-points, 256-point k-mesh for the field's response in a reduced basis, 400-point k-mesh for the sum of the electric susceptibility): 2.7 min on 4 vCPUs (AMD EPYC).", "pydefect, finite-size charge corrections, 107 runs: 2 to 4 s each on 4 vCPUs, summing to 4.3 min.", "Our DFT code, r²SCAN DFPT permittivity and Born charges with their ground state (4 atoms, 108 k-points, 256-point k-mesh for the field's response in a reduced basis, 400-point k-mesh for the sum of the electric susceptibility): 77 s on 4 vCPUs (AMD EPYC).", "Our DFT code, RPA@r²SCAN dielectric matrix at one q-point with its ground state (4 atoms, 4 k-points, 921 empty bands, 150 eV screening cutoff): 7 s on 16 vCPUs (Intel Xeon).", "Our DFT code, DD-RSH-CAM single point (4 atoms, 108 k-points): 13 s on 16 vCPUs (Intel Xeon).", "Its runs, timed or not, include those on the perfect crystal, and any on an element, but not those behind its hull of competing phases."]}}